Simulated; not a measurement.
{"title": "On bare monoclinic ZrO₂(-111), one Zr atom takes 2 HCOO", "sort": "removal by an acid", "process": "A model of a step in thermal atomic layer etching. Materials and reagents are varied systematically, so this pair needn't be a known or workable etch.", "surface": "bare monoclinic ZrO₂(-111). The reacting atom is one of the top Zr atoms, chosen for its low coordination. It starts with 6 O as neighbours.", "notation": "Each energy is that of its equation's right side less the left, so it's negative where energy is released. What isn't in square brackets is a gas.", "series": [{"series": "On oxides, a metal atom takes 2 HCOO", "what_changes": "the surface", "here": "bare monoclinic ZrO₂(-111)"}, {"series": "On bare monoclinic ZrO₂(-111), one Zr atom takes 2 of an anionic ligand", "what_changes": "the ligand", "here": "HCOO"}, {"series": "On bare monoclinic ZrO₂(-111), one Zr atom takes one HCOO after another", "what_changes": "their number", "here": 2}], "method": {"slab": "The slab was cut from the bulk crystal, with 3 trilayers, of which the lowest is held. Its back is bare and relaxed. For this record DFT relaxed all but the 36 held atoms of the slab's 108 (Zr₃₆O₇₂), in a periodic cell of 11.97 by 12.18 Å at 114° (1.33 nm²) that is 27.5 Å high.", "dft": "Plane-wave PAW DFT in our DFT code, with a cutoff of 570 eV (around which the plane waves fade out), the Γ point alone, Gaussian smearing of 0.02 eV and a dipole correction. Each gas is one molecule in a box, at the same cutoff. Structures were converged on r²SCAN+rVV10's own forces, to 0.03 eV/Å unless a doubt says otherwise, by our optimiser, in which a learned potential only chooses the next point. Each energy is then a single point with a search for lower electronic states, magnetic ones included. The values in HSE06-D3(BJ), rev-vdW-DF2, RPBE and ωB97M-V are such single points on r²SCAN+rVV10's structures, and not those methods' own minima or saddles. RPBE has no dispersion term, so can put a state that dispersion binds, as it does a large adsorbed molecule, far too high.", "search": "Each changed surface was searched with the potential PET-MAD-S 1.6, learned from r²SCAN without spin, with D3(BJ) added, in 432 to 528 relaxations from random starts, short hot dynamics, ligands placed anew, hops of anions and hops of protons. Only forms in which every ligand is whole and bonded to the reacting atom, and no other metal atom has moved by over 1.6 Å, were counted. Those counts include a deeper search, from new starts and with more moves of anions, for the surface with 1 HCOO on its Zr atom and 1 H on its O atoms and the surface with 2 HCOO on its Zr atom and 2 H on its O atoms. Molecules' shapes and spins were searched with the learned potential OrbMol-v2. DFT relaxed the lowest one or few of each, and its own lowest is given. A lower form may exist."}, "known_errors": ["This sort missed our check against whether acetylacetone etches oxide powders continuously, a little or not at all, which tests only an order. Over 9 cases, the energy of an atom's whole removal from one flat face in r²SCAN+rVV10 put 7 of 20 like pairs (35%) in the measured order, where the mark was 75% and chance gives 50%. So these energies alone don't tell which oxides an acid etches. No other acid was tested. Split afterwards, 4 of 6 pairs of one valence were right, but only 3 of the other 14. The likely reason is that these energies lack the entropy of the gas that is used up, and so favour a metal that takes more ligands.", "A search with twice the effort and another seed led DFT to a form of one of the changed surfaces over 0.1 eV lower in 11 of 46 repeated cases (by up to 1.33 eV). Those repeats were made without any deeper search. On halides, slabs with 1.5 to 2.1 times the atoms changed 12 cases' energies by 0.076 eV on average (2.1% of their mean size), and by at most 0.22. VASP, on the same structures and where it found the same total moments, changed 26 cases' energies by 0.035 eV on average (1.3% of their mean size), and by at most 0.18. A finer k-mesh changed 24 cases' energies by 0.007 eV on average (0.2% of their mean size), and by at most 0.08.", "With two or more ligands on the atom, one search alone can miss a far lower form. ", "Molecules and crystals passed our check of the changes between like cases, against measured or tabulated enthalpies, which include the vibrations that these energies lack. r²SCAN+rVV10's mean errors, with their shares of the enthalpies' mean size, were 0.17 eV (5%) for 19 sublimations of halides, 0.10 eV (9%) for 13 gaseous dimers and adducts, 0.31 eV (33%) for 9 gas reactions that each exchange two to four F for Cl (half of it from InF₃ alone) and 0.33 eV (35%) for 4 reactions that form gaseous acetylacetonates. In the first two groups its values mostly lie above the enthalpies. On r²SCAN+rVV10's structures the four shares were 4, 8, 50 and 52% in HSE06-D3(BJ); 11, 10, 39 and 46% in rev-vdW-DF2; 43, 42, 41 and 53% in RPBE; 4, 5, 35 and 24% in ωB97M-V.", "Energies are electronic ones, extrapolated to no smearing, with no zero-point, thermal or entropy terms and no spin–orbit coupling. They hold for this slab and coverage, and the slab's size wasn't varied for this case.", "These are differences between minima. No barrier was calculated, nor any decomposition of the ligands, and each gas is the one written molecule, though some would condense or form larger ones."], "values": [{"quantity": "energy to take up the last ligand from its acid", "definition": "[the surface with 1 HCOO on its Zr atom and 1 H on its O atoms] + HCOOH → [the surface with 2 HCOO on its Zr atom and 2 H on its O atoms]", "eV": {"r²SCAN+rVV10": -2.01, "HSE06-D3(BJ)": -1.83, "rev-vdW-DF2": -1.66, "RPBE": -0.52, "ωB97M-V": -2.11}, "agreement": "The 4 methods with dispersion agree on the sign, and span 0.45 eV, or 22% of r²SCAN+rVV10's value. RPBE, without dispersion, has the same sign as r²SCAN+rVV10."}], "notes": ["In the search for the surface with 2 HCOO on its Zr atom and 2 H on its O atoms, the learned potential met a form 0.63 eV below its own lowest, in which a ligand was no longer bonded to the reacting atom, and which DFT didn't calculate. That form was passed over, so the state may be metastable.", "With 2 HCOO, 1 of the surface's own O has changed site. That state's energy includes this, on which the methods can differ much."], "states": {"about": "All of these are r²SCAN+rVV10's, unless a key names another method. An atom's number is its place in the cell, and a bonded neighbour is any atom within about 1.3 times the sum of the covalent radii. A slab's gap and edges are those of the whole thin slab at its k-points, surface states and underside included, so they aren't the material's own. The dipole is the whole cell's, and is positive where its positive end is on top. Numbers differ from state to state. Positions are those of the reacting atom, its ligands and their bonded neighbours, or of the atoms around a vacancy, with the vacuum along +z.", "each": [{"state": "the starting surface", "formula": "Zr₃₆O₇₂", "bonded_neighbours_Å": {"Zr99": "O106 1.98, O75 2.00, O96 2.13, O78 2.26, O105 2.27, O102 2.28"}, "bonds_that_tie_it_to_the_surface_Å": {"Zr99": [1.98, 2.0, 2.13, 2.26, 2.27, 2.28]}, "bader_charges_e": {"Zr99": 2.65}, "gap_eV": {"r²SCAN+rVV10": 4.17, "HSE06-D3(BJ)": 5.26}, "band_edges_from_the_vacuum_eV": {"r²SCAN+rVV10": {"highest_filled": -6.88, "lowest_empty": -2.71}, "HSE06-D3(BJ)": {"highest_filled": -7.57, "lowest_empty": -2.31}}, "dipole_e_Å": 0.0, "positions_Å": "O75 -0.26 2.79 12.31; O78 -3.07 3.64 12.66; O96 0.11 5.24 13.88; Zr99 -1.19 3.55 13.91; O102 -2.42 1.66 14.27; O105 -2.34 5.45 14.36; O106 0.34 2.67 14.81"}, {"state": "the surface with 1 HCOO on its Zr atom and 1 H on its O atoms", "formula": "Zr₃₆CH₂O₇₄", "other_starts_relaxed_by_dft_lie_higher_by_eV": [0.19, 0.22], "bonded_neighbours_Å": {"Zr99": "O75 2.09, O96 2.11, O78 2.15, O106 2.19, O105 2.21, O109 2.23, O102 2.28", "H113": "O106 0.96"}, "bonds_that_tie_it_to_the_surface_Å": {"Zr99": [2.09, 2.11, 2.15, 2.19, 2.21, 2.28]}, "ligands'_bonds_to_metal_atoms_Å": ["HCOO: O109–Zr99 2.23, O111–Zr89 2.21"], "rise_from_its_starting_place_Å": 0.05, "bader_charges_e": {"Zr99": 2.72, "O109": -1.26, "O111": -1.29, "sum over the ligands": -0.75}, "gap_eV": {"r²SCAN+rVV10": 4.16, "HSE06-D3(BJ)": 5.25}, "dipole_e_Å": 0.26}, {"state": "the surface with 2 HCOO on its Zr atom and 2 H on its O atoms", "formula": "Zr₃₆C₂H₄O₇₆", "other_starts_relaxed_by_dft_lie_higher_by_eV": [0.21, 0.39, 0.44, 0.88, 0.91], "bonded_neighbours_Å": {"Zr99": "O75 2.07, O96 2.09, O78 2.10, O105 2.20, O113 2.22, O102 2.24, O115 2.38", "H109": "O108 0.96", "H110": "O106 0.96"}, "bonds_that_tie_it_to_the_surface_Å": {"Zr99": [2.07, 2.09, 2.1, 2.2, 2.24]}, "ligands'_bonds_to_metal_atoms_Å": ["HCOO: O111–Zr89 2.26, O113–Zr99 2.22", "HCOO: O115–Zr82 2.28, O115–Zr99 2.38, O117–Zr88 2.35"], "rise_from_its_starting_place_Å": 0.0, "bader_charges_e": {"Zr99": 2.7, "O111": -1.3, "O113": -1.26, "O115": -1.31, "O117": -1.26, "sum over the ligands": -1.52}, "gap_eV": {"r²SCAN+rVV10": 4.14, "HSE06-D3(BJ)": 5.23}, "band_edges_from_the_vacuum_eV": {"r²SCAN+rVV10": {"highest_filled": -6.13, "lowest_empty": -1.99}, "HSE06-D3(BJ)": {"highest_filled": -6.79, "lowest_empty": -1.56}}, "dipole_e_Å": 0.56, "positions_Å": "O75 -0.21 2.72 12.42; O78 -3.01 3.67 12.67; Zr82 1.58 1.76 13.20; Zr88 2.05 5.77 13.59; Zr89 -4.24 2.07 13.50; O96 0.04 5.25 13.85; Zr99 -1.31 3.65 13.91; O102 -2.22 1.61 14.10; O105 -2.40 5.52 14.27; O106 2.76 7.24 15.03; O108 -5.31 6.33 14.93; H109 -5.57 5.57 15.47; H110 2.58 7.15 15.97; O111 -4.01 3.01 15.54; C112 -3.06 3.22 16.35; O113 -1.88 3.49 16.05; H114 -3.31 3.18 17.42; O115 0.64 2.82 14.99; C116 1.29 3.54 15.84; O117 1.94 4.56 15.59; H118 1.24 3.20 16.88"}, {"state": "HCOOH", "formula": "CH₂O₂", "bonded_neighbours_Å": {"H1": "O2 0.97"}, "bader_charges_e": {"H1": 0.59, "O4": -1.21}}]}, "run_times": ["r²SCAN+rVV10 relaxation in our DFT code, with the learned potential PET-MAD choosing the steps, 10 runs (108 to 118 atoms): 32 to 117 s each on 16 vCPUs (AMD EPYC, Intel Xeon).", "r²SCAN+rVV10 single point in our DFT code, with a search for lower electronic states, 10 runs (108 to 118 atoms): 66 to 273 s each on 16 vCPUs (AMD EPYC, Intel Xeon).", "search for low forms with the learned potential PET-MAD and D3(BJ), 4 runs (111 to 118 atoms): 1,019 to 2,020 s each on 16 vCPUs (AMD EPYC, Intel Xeon).", "search for low forms with the learned potential PET-MAD and D3(BJ), 3 runs (108 to 118 atoms): 1,792 to 2,286 s each on 32 vCPUs (AMD EPYC, Intel Xeon).", "rev-vdW-DF2 single point in our DFT code, with a search for lower electronic states, 3 runs (108 to 118 atoms): 32 to 160 s each on 16 vCPUs (AMD EPYC, Intel Xeon).", "RPBE single point in our DFT code, with a search for lower electronic states, 3 runs (108 to 118 atoms): 24 to 104 s each on 16 vCPUs (AMD EPYC, Intel Xeon).", "HSE06-D3(BJ) single point in our DFT code, with a search for lower electronic states, 2 runs (108 to 113 atoms): 20 to 23 s each on one H200.", "ωB97M-V single point in our DFT code, with a search for lower electronic states, 2 runs (108 to 113 atoms): 36 to 50 s each on one H200.", "HSE06-D3(BJ) single point in our DFT code, with a search for lower electronic states (118 atoms): 1,033 s on 16 vCPUs (Intel Xeon).", "ωB97M-V single point in our DFT code, with a search for lower electronic states (118 atoms): 1,424 s on 16 vCPUs (AMD EPYC).", "search for a molecule's low forms with the learned potential OrbMol-v2 (5 atoms): 11 s on 8 vCPUs (AMD EPYC).", "r²SCAN+rVV10 relaxation of a molecule in our DFT code, with the learned potential OrbMol-v2 choosing the steps (5 atoms): 16 s on 16 vCPUs (AMD EPYC).", "r²SCAN+rVV10 single point of a molecule in our DFT code, with a search for lower electronic states (5 atoms): 40 s on 8 vCPUs (AMD EPYC).", "rev-vdW-DF2 single point of a molecule in our DFT code, with a search for lower electronic states (5 atoms): 21 s on 8 vCPUs (AMD EPYC).", "RPBE single point of a molecule in our DFT code, with a search for lower electronic states (5 atoms): 13 s on 8 vCPUs (AMD EPYC).", "HSE06-D3(BJ) single point of a molecule in our DFT code, with a search for lower electronic states (5 atoms): 28 s on 8 vCPUs (AMD EPYC).", "ωB97M-V single point of a molecule in our DFT code, with a search for lower electronic states (5 atoms): 72 s on 8 vCPUs (AMD EPYC)."]}